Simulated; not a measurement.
{"material": "amorphous SiO₂/largely crystalline HfO₂ with an oxide layer of 75% Zr and 25% Pb", "family": "dipole layers between amorphous silica and largely crystalline hafnia", "design": {"dopant": "Zr", "codopant": "Pb", "share": 25}, "added_cations_1e14_per_cm2": {"Pb": 1.81, "Zr": 5.44}, "method": "Learned potentials made this structure. NEP89 quenched the two films, and PET-MAD relaxed them, and then, with every mass set to 25 u, melted the middle of the stack at 5000 K, held it at 3200 K for 4.5 ps, cooled it to 1400 K in 9 ps and then to 100 K, and relaxed it. r²SCAN at 500 eV (PAW, Γ point, dipole correction) then relaxed it for up to 12 steps, towards 0.12 eV/Å. Atoms tagged 0 stayed where the potentials put them, and those tagged 2 moved as one body. The undoped stacks' and crystalline oxides' values were calculated beforehand in the DFT code, with the same PAW files. A threshold shift is the vacuum step of a blank, which is the same stack with a layer of HfO₂, less this stack's.", "check_against_measurements": "This method missed its check: for six elements, differences between mean shifts were 0.32 V off, where 0.25 was allowed and predicting no change gives 0.44. That supports a large change's direction, and not its size. The other quantities are unchecked. No measured shift was compared for Pb. No measured shift was compared for Zr.", "limits": "There is no silicon channel, gate metal or fixed charge, and the layer was put at the interface by hand. The potentials have no explicit long-range electrostatics. PET-MAD's energies favour large dipoles more than r²SCAN's do, so it probably exaggerates differences between layers. The slab's free faces can set its gap. The melt's height is fixed by an assumed volume for each oxide, which the added thickness mostly repeats.", "note": "This is one small glass. Its step scatters from glass to glass by 0.6 to 1.2 V, depending on the layer, so only the mean of many is a prediction. A state's shares are as the DFT code divides it among the atoms, and another division would give other shares.", "zero_of_the_shifts": "The blank only adds HfO₂ to HfO₂, which should shift nothing, yet its vacuum step lies 0.26 ± 0.05 V from that of the stack with no layer, for an unknown cause. So the zero of these shifts is unsure by about that much, and those from the blank were mostly more negative than the measured ones. This layer's mean shift is negative from the blank and positive from the stack with no layer, so the calculation doesn't show which way it moves a threshold.", "threshold_shift_of_all_cells_V": {"mean": -0.246, "standard_error": 0.059, "cells": 128, "mean_from_the_stack_with_no_layer": 0.019}, "r2SCAN": {"vacuum_step_hafnia_less_silica_eV": -1.058, "slab_gap_eV": 3.13, "highest_filled_state_shares": {"Si": 0.0, "O": 0.94, "Hf": 0.06, "Zr": 0.0, "Pb": 0.0}, "lowest_empty_state_shares": {"Si": 0.02, "O": 0.39, "Hf": 0.01, "Zr": 0.06, "Pb": 0.52}, "threshold_shift_V": -0.102, "largest_force_left_eV_per_angstrom": 0.088, "dopants": {"Pb": {"effective_coordination_number": 4.16, "oxygen_bond_angstrom": 2.476, "share_of_its_oxygens_on_Si": 0.5, "share_of_its_oxygens_on_Hf": 0.6}, "Zr": {"effective_coordination_number": 4.86, "oxygen_bond_angstrom": 2.042, "share_of_its_oxygens_on_Si": 0.38, "share_of_its_oxygens_on_Hf": 0.5}}, "Si_O_Si_bridges": 41, "oxygens_on_one_Si": 14, "O_O_bonds": 0}, "structure_from_the_learned_potentials": {"cell_angstrom": [10.5, 10.5, 30.0], "elements": "Si Si O O Si O Si O Si Si O O O O O O Si O O Si O O Si O O O O O Si O O O O Si O O Si Si O O Si O Si Si O O Si Si O O O O O O Si O O O O O O O Si O O Si O Si Si O O Si O O O O O O Hf O Hf O O O Hf O O O O O O O Hf O O Hf O O O Hf O Hf Hf Hf Hf O Hf O Hf Hf O Hf O O O O O Hf O O Hf Hf O O Hf Hf O O O O O O O O O Hf Hf O O O Hf O Hf Hf O O Zr O O O O O Pb Zr O O Zr Pb O O O Zr O Zr Zr O", "tags": "0101000011100001110111100100111111100110000111000101011000111001111011102221111221112111112212221111212212212112212121122121211112111222112111121111111111111111111111", "positions_angstrom": [[4.026, 0.804, 6.341], [8.817, 4.682, 10.668], [7.85, 9.579, 5.495], [7.935, 5.993, 10.169], [6.425, 9.243, 6.253], [7.815, 1.216, 8.709], [9.622, 6.257, 6.17], [5.628, 2.714, 8.988], [4.522, 7.968, 10.942], [2.787, 2.459, 10.632], [6.718, 10.06, 20.182], [0.784, 2.546, 5.65], [5.471, 4.987, 5.701], [0.204, 5.222, 5.47], [9.85, 6.064, 7.789], [2.9, 7.898, 10.705], [6.985, 2.164, 9.742], [1.747, 10.339, 10.008], [6.724, 6.075, 7.762], [6.512, 6.264, 9.371], [10.104, 4.403, 9.73], [3.498, 3.894, 10.451], [0.079, 5.735, 13.072], [9.876, 7.841, 5.823], [8.093, 5.905, 5.661], [4.907, 9.514, 11.254], [2.8, 4.302, 5.589], [1.184, 4.244, 7.663], [6.297, 0.05, 16.244], [2.829, 1.269, 14.454], [1.337, 6.39, 9.441], [2.396, 2.142, 9.107], [7.317, 5.71, 13.602], [4.652, 4.002, 9.288], [5.61, 5.071, 9.978], [3.598, 0.368, 7.874], [8.024, 10.09, 8.618], [1.396, 7.268, 10.821], [5.582, 7.559, 9.733], [4.524, 2.376, 6.185], [1.084, 0.961, 5.953], [5.212, 10.276, 5.869], [9.383, 9.387, 6.065], [9.326, 9.317, 11.275], [0.745, 4.952, 14.32], [6.536, 1.137, 10.935], [1.238, 4.073, 6.051], [2.177, 0.593, 8.663], [4.113, 4.438, 7.842], [9.23, 4.921, 17.867], [6.049, 7.687, 5.854], [2.652, 8.39, 14.395], [2.629, 0.649, 5.472], [8.242, 9.341, 10.051], [7.668, 5.232, 15.126], [6.734, 9.429, 7.855], [9.28, 9.691, 7.67], [1.032, 0.646, 7.541], [7.868, 3.33, 10.486], [1.462, 2.094, 11.494], [0.051, 8.25, 10.965], [10.432, 10.447, 5.372], [4.257, 4.004, 6.284], [6.235, 0.447, 17.863], [9.473, 4.892, 12.148], [1.068, 0.493, 11.387], [9.951, 0.343, 11.217], [0.467, 5.274, 8.683], [5.155, 0.543, 11.615], [8.537, 9.24, 12.74], [1.491, 10.168, 12.654], [6.55, 6.152, 6.168], [5.499, 9.732, 23.816], [7.965, 8.313, 22.474], [2.949, 9.856, 23.93], [6.278, 4.404, 15.471], [1.225, 4.902, 18.068], [0.192, 1.209, 21.883], [10.369, 1.195, 19.713], [10.472, 9.883, 23.972], [9.801, 1.309, 23.62], [1.344, 9.932, 20.273], [0.206, 8.15, 21.911], [3.759, 4.501, 18.571], [9.568, 4.646, 23.487], [4.525, 3.79, 13.374], [6.19, 5.365, 17.996], [1.426, 8.179, 18.398], [1.462, 3.023, 20.055], [0.224, 4.68, 21.845], [3.06, 6.513, 23.857], [7.989, 4.461, 22.303], [5.312, 1.085, 19.697], [0.564, 2.972, 23.766], [8.434, 6.338, 23.947], [6.72, 9.917, 22.247], [9.024, 0.996, 18.141], [10.295, 9.538, 15.11], [5.438, 4.83, 21.874], [4.694, 4.999, 16.632], [5.528, 1.257, 22.011], [5.266, 8.193, 19.699], [4.204, 8.195, 23.368], [1.894, 2.968, 22.241], [8.033, 9.795, 18.432], [2.716, 8.222, 21.954], [1.605, 9.919, 22.323], [4.099, 6.55, 20.023], [4.256, 1.009, 23.62], [0.132, 4.554, 16.176], [6.742, 6.415, 20.258], [9.626, 7.988, 23.524], [0.374, 6.398, 23.829], [9.295, 6.434, 19.932], [2.794, 4.76, 22.013], [9.339, 2.978, 19.775], [5.781, 1.699, 24.628], [5.352, 4.866, 19.843], [9.335, 9.859, 20.031], [8.651, 2.918, 24.329], [6.93, 6.287, 22.43], [2.614, 6.496, 18.632], [8.039, 0.828, 22.899], [8.842, 4.135, 15.326], [4.323, 4.896, 23.522], [7.959, 6.537, 18.319], [2.6, 9.847, 16.546], [6.023, 2.951, 19.71], [4.916, 6.526, 15.13], [3.48, 2.973, 23.691], [3.911, 8.206, 18.114], [6.677, 8.174, 18.273], [3.704, 1.442, 18.575], [5.552, 6.725, 23.804], [2.734, 1.104, 22.099], [1.687, 6.423, 22.259], [10.417, 4.674, 19.712], [4.139, 9.892, 19.978], [6.012, 4.252, 24.308], [1.244, 1.056, 18.286], [2.597, 9.998, 18.562], [5.474, 8.237, 21.757], [10.479, 8.158, 19.758], [6.841, 2.766, 23.389], [3.806, 3.239, 16.309], [0.943, 2.88, 16.48], [2.313, 2.877, 17.997], [6.294, 1.478, 15.462], [7.749, 9.806, 16.087], [4.859, 6.99, 12.166], [8.024, 6.608, 15.999], [3.052, 6.243, 16.67], [7.847, 2.905, 17.821], [8.853, 8.401, 14.693], [1.301, 6.387, 20.223], [9.83, 6.993, 13.772], [5.344, 5.597, 13.437], [7.704, 1.195, 13.456], [9.222, 8.173, 18.065], [1.266, 6.249, 12.074], [3.915, 1.438, 11.172], [3.789, 8.152, 15.94], [5.499, 0.822, 13.17], [1.71, 10.082, 14.664], [4.439, 2.232, 14.597], [5.202, 9.546, 15.694]]}, "structure_after_r2SCAN": {"cell_angstrom": [10.5, 10.5, 30.0], "elements": "Si Si O O Si O Si O Si Si O O O O O O Si O O Si O O Si O O O O O Si O O O O Si O O Si Si O O Si O Si Si O O Si Si O O O O O O Si O O O O O O O Si O O Si O Si Si O O Si O O O O O O Hf O Hf O O O Hf O O O O O O O Hf O O Hf O O O Hf O Hf Hf Hf Hf O Hf O Hf Hf O Hf O O O O O Hf O O Hf Hf O O Hf Hf O O O O O O O O O Hf Hf O O O Hf O Hf Hf O O Zr O O O O O Pb Zr O O Zr Pb O O O Zr O Zr Zr O", "tags": "0101000011100001110111100100111111100110000111000101011000111001111011102221111221112111112212221111212212212112212121122121211112111222112111121111111111111111111111", "positions_angstrom": [[4.026, 0.804, 6.341], [8.826, 4.629, 10.647], [7.85, 9.579, 5.495], [7.947, 5.952, 10.174], [6.425, 9.243, 6.253], [7.815, 1.216, 8.709], [9.622, 6.257, 6.17], [5.628, 2.714, 8.988], [4.538, 7.905, 10.932], [2.806, 2.414, 10.66], [6.737, 9.666, 20.046], [0.784, 2.546, 5.65], [5.471, 4.987, 5.701], [0.204, 5.222, 5.47], [9.85, 6.064, 7.789], [2.92, 7.844, 10.701], [6.976, 2.151, 9.732], [1.739, 10.305, 9.984], [6.724, 6.075, 7.762], [6.53, 6.236, 9.372], [10.101, 4.372, 9.692], [3.508, 3.858, 10.466], [0.156, 5.55, 13.018], [9.876, 7.841, 5.823], [8.093, 5.905, 5.661], [4.908, 9.454, 11.204], [2.8, 4.302, 5.589], [1.184, 4.244, 7.663], [6.306, -0.301, 16.133], [2.926, 0.96, 14.402], [1.367, 6.365, 9.42], [2.39, 2.13, 9.133], [7.311, 5.406, 13.463], [4.646, 3.989, 9.289], [5.61, 5.053, 9.986], [3.598, 0.368, 7.874], [8.024, 10.09, 8.618], [1.422, 7.21, 10.816], [5.597, 7.526, 9.717], [4.524, 2.376, 6.185], [1.084, 0.961, 5.953], [5.212, 10.276, 5.869], [9.383, 9.387, 6.065], [9.347, 9.238, 11.26], [0.829, 4.708, 14.22], [6.541, 1.094, 10.89], [1.238, 4.073, 6.051], [2.177, 0.593, 8.663], [4.113, 4.438, 7.842], [9.254, 4.516, 17.715], [6.049, 7.687, 5.854], [2.652, 8.082, 14.268], [2.629, 0.649, 5.472], [8.257, 9.324, 10.042], [7.694, 4.891, 14.971], [6.734, 9.429, 7.855], [9.28, 9.691, 7.67], [1.032, 0.646, 7.541], [7.86, 3.301, 10.478], [1.492, 2.017, 11.529], [0.064, 8.172, 10.941], [10.432, 10.447, 5.372], [4.257, 4.004, 6.284], [6.232, 0.045, 17.754], [9.525, 4.755, 12.107], [1.085, 0.422, 11.383], [9.961, 0.274, 11.255], [0.467, 5.274, 8.683], [5.186, 0.471, 11.561], [8.574, 9.085, 12.723], [1.515, 10.024, 12.596], [6.55, 6.152, 6.168], [5.522, 9.328, 23.672], [7.988, 7.909, 22.33], [2.972, 9.452, 23.785], [6.329, 4.037, 15.344], [1.26, 4.529, 17.904], [0.214, 0.817, 21.737], [10.387, 0.816, 19.569], [10.495, 9.479, 23.828], [9.824, 0.905, 23.475], [1.363, 9.532, 20.131], [0.225, 7.735, 21.764], [3.787, 4.134, 18.439], [9.591, 4.242, 23.342], [4.503, 3.567, 13.291], [6.231, 4.98, 17.858], [1.46, 7.795, 18.244], [1.501, 2.654, 19.907], [0.247, 4.292, 21.697], [3.084, 6.109, 23.713], [8.012, 4.057, 22.158], [5.333, 0.695, 19.576], [0.588, 2.568, 23.622], [8.457, 5.934, 23.803], [6.744, 9.513, 22.102], [9.025, 0.621, 18.017], [10.333, 9.317, 15.051], [5.464, 4.416, 21.727], [4.741, 4.652, 16.492], [5.552, 0.853, 21.866], [5.296, 7.811, 19.559], [4.227, 7.791, 23.224], [1.917, 2.564, 22.096], [8.06, 9.41, 18.311], [2.74, 7.818, 21.809], [1.628, 9.515, 22.179], [4.141, 6.167, 19.882], [4.279, 0.605, 23.476], [0.167, 4.194, 16.034], [6.78, 6.01, 20.118], [9.649, 7.584, 23.38], [0.397, 5.994, 23.684], [9.336, 6.045, 19.777], [2.817, 4.356, 21.869], [9.377, 2.598, 19.644], [5.805, 1.295, 24.484], [5.384, 4.481, 19.7], [9.363, 9.466, 19.899], [8.674, 2.514, 24.184], [6.953, 5.883, 22.286], [2.658, 6.115, 18.492], [8.063, 0.424, 22.754], [8.887, 3.798, 15.118], [4.346, 4.492, 23.378], [8.002, 6.154, 18.169], [2.647, 9.499, 16.437], [6.051, 2.561, 19.548], [4.988, 6.203, 15.017], [3.503, 2.569, 23.547], [3.947, 7.831, 17.98], [6.716, 7.782, 18.146], [3.731, 1.075, 18.46], [5.576, 6.321, 23.66], [2.757, 0.7, 21.955], [1.71, 6.019, 22.115], [10.456, 4.282, 19.569], [4.161, 9.507, 19.854], [6.035, 3.848, 24.164], [1.271, 0.687, 18.154], [2.628, 9.63, 18.448], [5.496, 7.836, 21.614], [10.513, 7.769, 19.606], [6.864, 2.362, 23.244], [3.858, 2.892, 16.216], [0.981, 2.519, 16.308], [2.35, 2.504, 17.848], [6.348, 1.156, 15.41], [7.76, 9.456, 16.004], [4.888, 6.919, 12.146], [8.048, 6.239, 15.881], [3.09, 5.888, 16.517], [7.83, 2.527, 17.659], [8.898, 8.165, 14.646], [1.344, 5.993, 20.07], [9.887, 6.767, 13.752], [5.339, 5.373, 13.264], [7.816, 1.016, 13.447], [9.26, 7.797, 17.911], [1.307, 6.142, 12.027], [3.941, 1.384, 11.168], [3.804, 7.803, 15.801], [5.587, 0.663, 13.109], [1.761, 9.797, 14.585], [4.506, 1.97, 14.486], [5.223, 9.21, 15.54]]}, "run_times": ["melt and quench of 2 cells with the learned potential PET-MAD, 64 runs (166 atoms): 2,293 to 5,320 s each on 4 vCPUs (AMD EPYC, Intel Xeon).", "r²SCAN relaxation, 128 runs (166 atoms): 128 to 1,080 s each on 16 vCPUs (AMD EPYC, Intel Xeon).", "HSE06 single point, 4 runs (166 atoms): 468 to 737 s each on 16 vCPUs (AMD EPYC, Intel Xeon)."]}